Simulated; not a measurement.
{"formula": "GeSe", "space_group": "Pnma", "property": "a dopant's or impurity's charge states, levels and formation energy", "of": {"defect": "Co on Ge's site"}, "series": ["Guests on Ge's site in GeSe (Pnma)", "Co on Ge's site in different crystals"], "results": {"r²SCAN+rVV10": {"method": {"name": "r²SCAN+rVV10 supercell at one k-point, searched from several starting structures in PBEsol, corrected for its size, and set against HSE06's band edges", "program": "VASP 6.6.1 for the supercells and the alignment of the band edges, and our DFT code for the host's permittivities, gap in HSE06 and competing phases, with our own scripts for the search, the relaxations and the size correction", "known_error": "As it's run here, against 45 measured levels of 3d metals on a site (19 in Si or Ge), this method was 0.21 eV off on average, or 17% of the gap (101% at worst), and mostly too high, where guessing mid-gap is 24% off. Any that it didn't find in the gap (8) count as at its edge. That missed our pass mark, since it often mistook the change from one guest to another. As it's run here, 30 levels of 3d metals were 0.19 eV from measured ones on average, or 22% of their mean depth, and mostly too high. Any that it didn't find in the gap (1) count as at its edge. The tests of the method as it's run here weren't blind: the calculation, and our rules for which values count, were refined after results on those cases had been seen, though nothing was fitted to them. With earlier builds and no larger supercell, a blind test passed our mark on 28 levels of Ti to Cu, nearly all in tetrahedral semiconductors, whose depths were 0.18 eV from measured ones on average (21% of the mean depth), though both in gaps of over 3.5 eV were 0.8 eV too high. Formation energies were checked only for 8 interstitial 3d metals in Si, and were 0.43 eV (16%) from measured ones on average, and mostly too low.", "formation_energies": "They are VASP's, and aren't shifted to our DFT code's, since no repeat in that code gave one. Only one of the host's elements is set by our DFT code's formation energy of the host. VASP's PAW files here are lighter, and on 247 binary compounds such files' formation energies differed from our DFT code's by 2% on average, but by up to 0.6 eV an ion in oxides."}, "values": {"stable_charges": null, "transition_levels": null, "formation_energy_with_fermi_level_at_valence_band_top_eV": null, "formation_energy_with_fermi_level_in_mid_gap_eV": null}}, "HSE06": {"method": {"name": "HSE06 supercell at one k-point, with the atoms relaxed from where r²SCAN+rVV10 left them after a search in PBEsol, and corrected for its size", "program": "Our DFT code, after the semilocal runs in VASP 6.6.1, with our own scripts for the search, the relaxations and the size correction", "known_error": "As it's run here, against 45 measured levels of 3d metals on a site (19 in Si or Ge), this method was 0.18 eV off on average, or 16% of the gap (101% at worst), where guessing mid-gap is 24% off. Any that it didn't find in the gap (7) count as at its edge. That missed our pass mark, since it often mistook the change from one guest to another. As it's run here, 30 levels of 3d metals were 0.18 eV from measured ones on average, or 21% of their mean depth. Any that it didn't find in the gap (5) count as at its edge. The tests of the method as it's run here weren't blind: the calculation, and our rules for which values count, were refined after results on those cases had been seen, though nothing was fitted to them."}, "values": {"stable_charges": null, "transition_levels": null}}, "DD-RSH-CAM": {"method": {"name": "DD-RSH-CAM supercell at one k-point, with the atoms relaxed from where r²SCAN+rVV10 left them after a search in PBEsol, and corrected for its size", "program": "Our DFT code, after the semilocal runs in VASP 6.6.1, with our own scripts for the search, the relaxations and the size correction", "known_error": "As it's run here, against 42 measured levels of 3d metals on a site (19 in Si or Ge), this method was 0.23 eV off on average, or 19% of the gap (89% at worst), where guessing mid-gap is 24% off. Any that it didn't find in the gap (7) count as at its edge. That missed our pass mark, since it often mistook the change from one guest to another. It gave no value for 3 more. As it's run here, 27 levels of 3d metals were 0.44 eV from measured ones on average, or 51% of their mean depth. We count that as a miss. Any that it didn't find in the gap (7) count as at its edge. It gave no value for 3 more, which may be the harder ones. The tests of the method as it's run here weren't blind: the calculation, and our rules for which values count, were refined after results on those cases had been seen, though nothing was fitted to them."}, "values": {"stable_charges": null, "transition_levels": null}}}, "explaining_quantities": {"about": "These are for the first supercell, and the charges that came out stable, except those whose energy is only an estimate. Each functional relaxes from the last one's structure, and stops once it's predicted to gain under 8 meV more (16 in r²SCAN, after its first step), so distances may be a few hundredths of an Å off its own minimum, or still the last one's. One k-point can split bonds that should be equal, by as much as 6% for a soft centre in a narrow gap, and so a splitting of that size doesn't show a real distortion. A guest's move off its site may be false too. Orbitals are Kohn–Sham ones at the supercell's one k-point, which misses the band edges, and count from that functional's own valence-band top with no correction for the cell's charge, so they aren't transition levels. The nearest atoms needn't all be bonded.", "host_band_edges_on_r²SCAN+rVV10's_structure_with_the_mean_potentials_aligned": {"r²SCAN+rVV10": {"valence_band_top_eV": 0.0, "conduction_band_bottom_eV": 1.02}, "HSE06": {"valence_band_top_eV": -0.15, "conduction_band_bottom_eV": 1.21}}, "r²SCAN+rVV10": {"moments_and_shares": "within VASP's atomic spheres", "nearest_atoms_of_the_replaced_atom_Å": {"Se": [2.54, 2.55, 2.56]}, "by_charge": {"0": {"is_settled": false, "nearest_atoms_Å": {"Se": [2.41, 2.5, 2.77]}, "guest_off_its_site_Å": 0.67, "largest_move_of_a_host_atom_Å": 0.61, "the_cell's_moment_μB": 3, "moment_on_the_guest_μB": 2.36, "highest_filled_orbital": {"eV": -0.11, "percent_on_the_guest": 6}, "lowest_empty_orbital": {"eV": 0.51, "percent_on_the_guest": 84}}}}, "HSE06": {"moments_and_shares": "Hirshfeld's and Voronoi's, in our DFT code", "nearest_atoms_of_the_replaced_atom_Å": {"Se": [2.53, 2.55, 2.56]}, "by_charge": {"0": {"is_settled": false, "nearest_atoms_Å": {"Se": [2.51, 2.8]}, "guest_off_its_site_Å": 0.67, "largest_move_of_a_host_atom_Å": 0.55, "the_cell's_moment_μB": 3, "moment_on_the_guest_μB": 2.58, "highest_filled_orbital": {"eV": -0.15, "percent_on_the_guest": 2}, "lowest_empty_orbital": {"eV": 1.63, "percent_on_the_guest": 46}}}}, "DD-RSH-CAM": {"moments_and_shares": "Hirshfeld's and Voronoi's, in our DFT code", "nearest_atoms_of_the_replaced_atom_Å": {"Se": [2.54, 2.55, 2.56]}, "by_charge": {"0": {"is_settled": false, "nearest_atoms_Å": {"Se": [2.58, 2.83]}, "guest_off_its_site_Å": 0.64, "largest_move_of_a_host_atom_Å": 0.5, "the_cell's_moment_μB": 3, "moment_on_the_guest_μB": 2.81, "highest_filled_orbital": {"eV": -0.13, "percent_on_the_guest": 1}, "lowest_empty_orbital": {"eV": 1.61, "percent_on_the_guest": 11}}}}}, "structure": {"host": {"relaxed_in": "r²SCAN+rVV10", "relaxed_by": "our DFT code", "cell": {"a": 10.967, "b": 3.797, "c": 4.549}, "sites": [["Ge", "4c", 0.1245, 0.25, 0.1161], ["Se", "4c", 0.3517, 0.25, 0.9891]], "starting_structure": "a measured one from the Crystallography Open Database"}, "defect_in_r²SCAN+rVV10": {"supercell_vectors_Å": [[0.0, -3.797, -9.098], [0.0, -11.391, 0.0], [-10.967, 0.0, -4.549]], "the_16_nearest_atoms_from_the_guest_by_charge_Å": {"0, not settled": [["Se", 0.61, -1.97, 1.22], ["Se", 0.6, 1.99, 1.22], ["Se", 2.25, 0.02, -1.08], ["Se", -2.46, -0.03, 1.28], ["Ge", -2.17, -1.86, -1.64], ["Ge", -2.23, 1.83, -1.62], ["Ge", 0.36, -3.81, -0.51], ["Ge", 0.38, 3.83, -0.5], ["Ge", 0.41, -0.01, 3.95], ["Ge", 3.11, -1.84, 1.68], ["Se", 0.66, 1.95, -3.46], ["Ge", 3.09, 1.95, 1.69], ["Se", 0.67, -1.89, -3.51], ["Ge", -2.2, -1.98, 2.97], ["Ge", -2.25, 1.92, 2.98], ["Se", -2.64, -0.02, -3.33]]}}}, "notes": {"on all the methods": ["Charges from +3 to −1 were calculated, in a supercell of 48 atoms whose images lie 9.9 Å apart. There, at one mean-value k-point, away from Γ, VASP relaxed 31 defect structures with PBEsol, and then, with r²SCAN+rVV10, the best at each charge that the defect held. A relaxation stops, often at its first step in the second functional, once it is predicted to gain under 4 meV more in the first or 8 meV in the second (16 after its first step), and that gain is counted. One that runs out of steps may have up to 50 meV left. The size correction (after Kumagai and Oba) uses a static permittivity of 17 to 22 by axis.", "Only the nearest neighbours are listed, so longer bonds may be left out.", "Every value leaves out spin–orbit coupling, which in r²SCAN+rVV10 narrows the host's gap by 0.02 eV (2%).", "The host was relaxed with its symmetry kept. On a coarser k-mesh that both codes took, VASP's gap with the supercell's PAW files differs from our DFT code's in HSE06 by −0.004 eV (−0.3%), and in DD-RSH-CAM by +0.037 eV (+2.8%).", "DD-RSH-CAM's share of exact exchange comes from the electronic permittivity in r²SCAN, and wasn't made self-consistent. Fitted to the screening in the random-phase approximation on r²SCAN's bands, its inverse range is 1.23 Å⁻¹.", "The search can miss a lower structure. In the quickest 59 settled defects of a random sample, twelve further random starting structures at each charge that they held lowered the least energy at some Fermi level by over 0.1 eV in 8, in r²SCAN's first supercell, and by up to 1.3 eV (26% of that gap). This record's search had no such random structures.", "These energies are the first supercell's alone, at one k-point. ", "To scale any error here, 0.1 eV is 7.4% of this crystal's gap in HSE06. The tests and other runs of ours that the methods' notes cite mostly used earlier builds of the programs."], "on r²SCAN+rVV10": ["The band edges are HSE06's, by our DFT code, 1.4 eV apart, with the top placed by VASP. Aligned by the mean electrostatic potential, HSE06's valence-band top lies 0.15 eV below r²SCAN+rVV10's, and its conduction-band bottom 0.19 eV above r²SCAN+rVV10's, whose gap is 1.02 eV with the supercell's settings. Unless it is said below, a deep level stays put while those edges move, so its depth changes by that edge's shift.", "The defect's levels aren't settled, since at a charge of −1 a rearrangement reached the far half of the cell. Started from the same rearrangement, the perfect supercell gains nothing that matters in PBEsol, so the rearrangement is the defect's own, and reaches too far for this cell.", "The study goes on without counting those runs of the defect, so none of the numbers below is settled. That leaves no calculated state at a charge of −1, though one there may be stable. It may lie far lower, so any formation energy below may be far too high, and any charge beyond those that were calculated is a guess. The states that are counted give no level in the gap.", "At a charge of 0, with three unpaired electrons and 86% of the atoms' spin on one Co, it has 4 Se at 2.40 to 2.77 Å, where Ge had 3 Se at 2.56 Å, and lies 0.7 Å off the site.", "Formation energy, not settled: 1.46 eV with the Fermi level in mid-gap (1.46 eV at the valence-band top and 1.46 eV at the conduction-band bottom), under the conditions of growth that favour the defect most, with chemical potentials, counted from the elements at 0 K, of −0.71 eV for Co and 0.00 eV for Ge, in equilibrium with elemental Ge, solid GeSe₂ from the Materials Project and solid Co₂Ge₃Se₃ from the Materials Project. These energies put the crystal 12 meV per atom above its competing phases of other formulas, which is within the functional's error, so it is taken as level with them, which narrows the chemical potentials' range or fixes them.", "At a charge of +3, 0 and −1 at least one starting structure didn't settle, or moved atoms too far out for this cell, and is left out. Where Co has a partly filled d or f shell, its levels are less sure, since r²SCAN misplaces such a shell.", "These further numbers aren't settled. A state at a charge of −1 isn't counted, since a rearrangement reached the far half of the cell. If it is counted, then by r²SCAN+rVV10's own states, at +3, +2, +1, 0 and −1, the uncounted state at a charge of −1 misses being stable by 0.04 eV.", "The chemical potentials rest on energies at 0 K in r²SCAN+rVV10, by our DFT code, of the elements, the host and any competing phases, each relaxed within its symmetry and searched for lower magnetic states in small cells. Those phases were picked from lists of known and predicted crystals by earlier calculations and learned potentials' estimates, so one may have been missed. Unmeasured cells that seem to be only the host with a little of the guest weren't counted."], "on HSE06": ["The defect's levels aren't settled, since at a charge of −1 a rearrangement reached the far half of the cell. Started from the same rearrangement, the perfect supercell gains nothing that matters in PBEsol, so the rearrangement is the defect's own, and reaches too far for this cell. The study goes on without counting those runs of the defect, so none of the numbers below is settled. That leaves no calculated state at a charge of −1, though one there may be stable. It may lie far lower, so any formation energy below may be far too high, and any charge beyond those that were calculated is a guess.", "Our DFT code then relaxed the perfect cell and five of the defect's structures in HSE06, on the same lattice but without dispersion forces. The perfect cell's atoms moved by up to 0.02 Å, which gained 0.01 eV, and the defect's structures were given the same moves beforehand. The valence-band top and the gap of 1.37 eV are HSE06's by our DFT code for the crystal's own cell, whose atoms were relaxed likewise, but on a k-mesh and with its symmetry kept. That widened the gap by 0.01 eV.", "At each structure's end our DFT code searched for a lower electronic state, with the net spin free. The atoms were held in that search, so it can miss a state that is lower only once they have moved. At a charge of +1 it found a state 0.59 eV lower, with a net moment of 2.0 μB, which isn't counted, since a carrier is in a band or a wide orbital there, which gains too much by exchange with itself in so small a cell.", "The states that are counted give no level in the gap.", "Counting from the valence-band top, the study from r²SCAN+rVV10's energies, in HSE06's gap of 1.36 eV on r²SCAN's structure, has no level in the gap.", "In HSE06 some of the charge is in a band at a charge of +3, so that state is left out.", "The defect's own relaxation in HSE06 gained 0.04 eV at +1 and 0.05 eV at 0.", "At a charge of +3, 0 and −1 at least one starting structure didn't settle, or moved atoms too far out for this cell, and is left out. Where Co has a partly filled d or f shell, its levels are less sure, since its starting structures and spins come from semilocal functionals, and a hybrid too can misplace such a shell.", "These further numbers aren't settled. A state at a charge of −1 isn't counted, since a rearrangement reached the far half of the cell before the hybrid's own relaxation. If it is counted, then by HSE06's own states, at +3, +1, 0 and −1, (0/−1) lies 0.46 eV below the conduction-band bottom."], "on DD-RSH-CAM": ["The defect's levels aren't settled, since at a charge of −1 a rearrangement reached the far half of the cell. Started from the same rearrangement, the perfect supercell gains nothing that matters in PBEsol, so the rearrangement is the defect's own, and reaches too far for this cell. The study goes on without counting those runs of the defect, so none of the numbers below is settled. That leaves no calculated state at a charge of −1, though one there may be stable. It may lie far lower, so any formation energy below may be far too high, and any charge beyond those that were calculated is a guess.", "Our DFT code then relaxed the perfect cell and five of the defect's structures in DD-RSH-CAM, on the same lattice but without dispersion forces. The perfect cell's atoms moved by up to 0.02 Å, which gained 0.01 eV, and the defect's structures were given the same moves beforehand. The valence-band top and the gap of 1.31 eV are DD-RSH-CAM's by our DFT code for the crystal's own cell, whose atoms were relaxed likewise, but on a k-mesh and with its symmetry kept. That hardly changed the gap. DD-RSH-CAM's share of exact exchange falls from 100% at short range to 8% at long range, which is the inverse of the crystal's electronic permittivity, and is half way between at 0.4 Å.", "At each structure's end our DFT code searched for a lower electronic state, with the net spin free. The atoms were held in that search, so it can miss a state that is lower only once they have moved. At a charge of +1 it found a state 2.69 eV lower, with a net moment of 2.0 μB, which isn't counted, since a carrier is in a band or a wide orbital there, which gains too much by exchange with itself in so small a cell.", "The states that are counted give no level in the gap.", "Counting from the valence-band top, the study from r²SCAN+rVV10's energies, in HSE06's gap of 1.4 eV, has no level in the gap.", "In DD-RSH-CAM some of the charge is in a band at a charge of +3, so that state is left out.", "The defect's own relaxation in DD-RSH-CAM gained 0.10 eV at +1 and 0.11 eV at 0.", "At a charge of +3, 0 and −1 at least one starting structure didn't settle, or moved atoms too far out for this cell, and is left out. Where Co has a partly filled d or f shell, its levels are less sure, since its starting structures and spins come from semilocal functionals, and a hybrid too can misplace such a shell.", "These further numbers aren't settled. A state at a charge of −1 isn't counted, since a rearrangement reached the far half of the cell before the hybrid's own relaxation. If it is counted, then by DD-RSH-CAM's own states, at +3, +1, 0 and −1, the uncounted state at a charge of −1 misses being stable by 0.01 eV. The energy of so spread an electron depends on the cell. At its one k-point, the perfect crystal's lowest empty level lies 0.37 eV above the conduction-band bottom, and the electron gains up to 0.14 eV by exchange with itself."]}, "run_times": ["HSE06 single point, with a search for lower states, in our DFT code (48 atoms): 469 s on 8 vCPUs (Intel Xeon).", "HSE06 relaxation, with a search for lower states, in our DFT code, 6 runs (48 atoms): 221 to 4,509 s each on 8 vCPUs (AMD EPYC, Intel Xeon).", "HSE06 band edges of the host in our DFT code, 2 runs (8 atoms): 18 to 19 s each on 16 vCPUs (AMD EPYC).", "HSE06 relaxation of the host's own cell in our DFT code (8 atoms): 38 s on 8 vCPUs (Intel Xeon).", "DD-RSH-CAM single point, with a search for lower states, in our DFT code (48 atoms): 608 s on 8 vCPUs (Intel Xeon).", "DD-RSH-CAM relaxation, with a search for lower states, in our DFT code, 7 runs (48 atoms): 404 to 6,187 s each on 8 vCPUs (AMD EPYC, Intel Xeon).", "DD-RSH-CAM band edges of the host in our DFT code, 2 runs (8 atoms): 24 to 34 s each on 16 vCPUs (AMD EPYC).", "DD-RSH-CAM relaxation of the host's own cell in our DFT code (8 atoms): 96 s on 8 vCPUs (Intel Xeon)."]}